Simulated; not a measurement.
{"formula": "CoO2H", "space_group": "R-3m", "property": "Seebeck coefficient against doping and temperature", "of": {"carriers": "electrons"}, "method": {"name": "Boltzmann equation at a constant relaxation time, on r²SCAN+U's bands with spin–orbit coupling", "program": "The DFT code and BoltzTraP2 26.3.1", "known_error": "In our only tests with gaps over 1 eV in r²SCAN, on three oxides and TiCoSb, whose gaps reach 2.2 eV, it fell short of all 14 measured coefficients, typically by a third."}, "notes": ["BoltzTraP2 interpolated the bands from 307 k-points that symmetry leaves distinct, and misses further points near the edges by about 1 meV.", "Each mass is that of one parabolic band with as many electrons and the same conductivity or Seebeck coefficient.", "The values without an axis are for grains of all orientations side by side.", "While one sign of carrier conducts, the coefficient depends on how the relaxation time changes with energy, and not on its length. The second set of values has scattering in proportion to the density of states, which in doped crystals missed measurements by more, nearly always falling short, and sometimes had the wrong sign.", "Doping only moves the Fermi level in the static crystal's bands, which is crude at 10²¹ per cm³. Phonon drag and polarons are left out, and whether the crystal can be so doped or so heated isn't calculated.", "The remaining notes are on the crystal's structure and ground state.", "A real form can lie above another if it is made at high pressure or temperature. DFT can also misrank two forms, as r²SCAN puts rutile above anatase, and hcp Co above bcc.", "In a compound of low-spin Fe, Co or Ni without moments, the gap in r²SCAN+U can be too wide as well as too narrow."], "caution": "Some of these results are doubtful; see the notes after them.", "values": {"net_doping_per_cm3": [1e+18, 1e+19, 1e+20, 1e+21], "seebeck_coefficient_microvolt_per_K": {"300 K": [-686, -488, -293, -121], "600 K": [-782, -584, -386, -199], "900 K": [-839, -641, -443, -251]}, "seebeck_coefficient_with_scattering_by_density_of_states_microvolt_per_K": {"300 K": [-630, -432, -239, -78], "600 K": [-719, -520, -324, -138], "900 K": [-771, -573, -375, -183]}, "seebeck_coefficient_by_axis_microvolt_per_K": {"a": {"300 K": [-685, -487, -292, -120], "600 K": [-778, -580, -382, -194], "900 K": [-834, -636, -438, -245]}, "c": {"300 K": [-688, -490, -295, -124], "600 K": [-788, -590, -393, -207], "900 K": [-848, -650, -452, -260]}}, "conductivity_over_relaxation_time_1e18_per_ohm_m_s": {"300 K": [0.02, 0.2, 2.0, 19], "600 K": [0.018, 0.18, 1.8, 17], "900 K": [0.015, 0.15, 1.5, 14]}, "conductivity_over_relaxation_time_by_axis_1e18_per_ohm_m_s": {"a": {"300 K": [0.019, 0.19, 1.9, 18], "600 K": [0.017, 0.17, 1.7, 16], "900 K": [0.014, 0.14, 1.4, 13]}, "c": {"300 K": [0.021, 0.21, 2.1, 20], "600 K": [0.019, 0.19, 1.9, 19], "900 K": [0.017, 0.17, 1.7, 16]}}, "fermi_level_above_the_conduction_band_bottom_eV": {"300 K": [-0.14, -0.08, -0.02, 0.07], "600 K": [-0.34, -0.22, -0.1, 0.04], "900 K": [-0.57, -0.39, -0.21, -0.02]}, "conductivity_mass_in_electron_masses": {"300 K": [1.4, 1.4, 1.4, 1.5], "600 K": [1.6, 1.6, 1.6, 1.7], "900 K": [1.9, 1.9, 1.9, 2.0]}, "seebeck_mass_in_electron_masses": {"300 K": [4.4, 4.5, 4.5, 4.6], "600 K": [4.7, 4.7, 4.7, 4.8], "900 K": [4.9, 4.9, 4.9, 4.9]}, "highest_power_factor_over_relaxation_time_1e10_W_per_m_K2_s": {"300 K": 28, "600 K": 66, "900 K": 89}, "doping_at_that_power_factor_per_cm3": {"300 K": 8e+20, "600 K": 1e+21, "900 K": 1e+21}, "seebeck_coefficient_at_that_power_factor_microvolt_per_K": {"300 K": -138, "600 K": -199, "900 K": -251}, "gap_of_these_bands_eV": 2.66}, "structure": {"cell": {"a": 2.849, "c": 12.951}, "sites": [["Co", "3a", 0, 0, 0], ["O", "6c", 0, 0, 0.4074], ["H", "3b", 0, 0, 0.5]], "relaxed_in": "r²SCAN+U (U = 2.3 eV on Co)", "starting_structure": "a calculated one from the Materials Project"}, "ground_state": {"method": "r²SCAN+U", "program": "dft", "energy_above_hull_meV_per_atom": 8, "magnetic_order": "none"}, "notes_on_the_results": {"notes": ["The bands have a gap of 2.66 eV, against a gap of 2.66 eV without spin–orbit coupling.", "Within 0.3 eV of their bottom, the conduction bands have minima at a point near k = (0, 0.29, 0.96) (6 valleys). Here k is in the reciprocal axes of the conventional cell. Valleys with a barrier of under 15 meV between them count as one.", "The highest power factor is sought among the dopings of 10¹⁷ to 10²¹ per cm³ that give the coefficient the carriers' own sign, and leave the Fermi level within 0.5 eV of the gap. At 600 and 900 K it is still rising at one of those limits.", "The remaining notes are on the crystal's structure and ground state.", "The crystal lies 8 meV per atom above another structure of this formula, one from our own calculations in space group P2_1/m."]}, "run_times": {"this_property": ["r²SCAN+U+SOC single point with band energies, 2 runs (4 atoms, 320 k-points): 10 s (bands at 132 k-points) and 16 s (bands at 215 k-points) on 4 vCPUs (AMD EPYC).", "BoltzTraP2, band interpolation and Boltzmann transport (4 atoms, 5 bands, 307 irreducible k-points): 11 s on 4 vCPUs (AMD EPYC).", "BoltzTraP2, band interpolation and search for valleys (4 atoms, 5 bands, 307 irreducible k-points): 4 s on 4 vCPUs (AMD EPYC).", "Together these used 2.7 vCPU-minutes."]}}